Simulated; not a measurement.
{"property": "capture of carriers at a defect's level", "host": "wurtzite AlN", "formula": "AlN", "space_group": "P6_3mc", "defect": "C on a site of Al", "symbol": "C_Al", "level": "(-2/-3)", "method": "Every value is calculated by DFT, and not measured, in our plane-wave PAW DFT code. Each is under its method's name: the screened hybrid HSE06; DD-r²SCAN, which is r²SCAN with a share of 1/ε∞ = 0.236 of unscreened exact exchange; the middle-range hybrid HISS; or plain r²SCAN, whose gap is too narrow. The cell has 160 sites, on r²SCAN's lattice, with one mean-value k-point and smooth cutoffs centred on 480 eV (HSE06 and HISS) and 510 eV (DD-r²SCAN and r²SCAN). Each charge's start came from a search of many sites, shapes and spins in r²SCAN and HSE06. HSE06 relaxed those starts. To find two states that a downhill path joins, one charge's structure is then given the other charge and relaxed. Each method relaxed both states at those spins, and followed each along the line through the minima, with closed shells kept unpolarised. Lower electronic states were searched for at both minima's structures, and not at the other points. The points take a looser SCF tolerance than the default, which moved a test's energy by under 0.2 meV. Where the carrier leaves its orbital on the defect, the difference of the two curves is extended as a straight line. Levels have Kumagai and Oba's correction (Phys. Rev. B 89, 195205), and count from that method's own band edges. The ions beyond the cell are added, as a second vibration that a point charge displaces, to the relaxation energies, Huang–Rhys factors, light, barriers and cross-sections. Cross-sections follow Alkauskas, Yan and Van de Walle (Phys. Rev. B 90, 075202), on each method's anharmonic curves. All take HSE06's electron–phonon coupling with the bands within 26 meV of the edge, uncorrected for the cell's charge, and a point charge's Sommerfeld factor at HSE06's harmonic mean mass. That analysis is by our own code. There is no spin–orbit coupling, dispersion term, vibrational entropy or narrowing of the gap by vibrations.", "lab_check": {"result": "This kind missed most of the marks that were set before it was compared with measurements. Only its levels passed. The figures are HSE06's, mostly for Si, Ge and GaN, and no gate oxide or silicon nitride was checked.", "levels": "Passed in HSE06 and DD-r²SCAN, and missed in the other two. 55 of 57 were found, and missed by 0.13 eV on average (10% of the gap), and by up to 0.67. DD-r²SCAN's missed by 0.13, HISS's by 0.18 and r²SCAN's by 0.28. Differences within a host missed by 0.14 eV, which is 90% of their mean size, though those over 0.2 eV had the right sign in 93% of pairs. The only three in oxides (Ga₂O₃ and ZnO) were all about 0.4 eV too shallow (34 to 71% of their depth). HSE06's gaps of GaN and AlN are 8% too narrow, and the other hybrids' 5 to 16% too wide. Oxides' gaps may be further off.", "relaxation_energies": "Missed. 20 were too large by 0.17 eV on average (53% of the measured mean), as an offset and not a factor, and the other hybrids' were larger still. In GaN about 0.07 eV of that comes from how the measured ones are defined. Changes within a host were good to 28%, and those over 0.1 eV had the right sign in 96% of pairs. Ten phonon energies were 37% too low, largely as they leave out the ions beyond the cell.", "light": "Missed. All 16 energies were too low, by 0.45 eV on average (17%; DD-r²SCAN's missed by 12% and HISS's by 11%) and by up to 1.3 in ZnO, though changes over 0.2 eV within a host all had the right sign. Ten widths in GaN were within 11% on average, but their order was unreliable.", "cross_sections": "Missed badly. 30 of 44 got a value. The 16 that release under three times their relaxation energy were off by a median factor of 10, and by up to 10⁵. The other 14 were off by a median factor of about 6,000, and by up to 10¹⁰ or more, nearly all too low, as were all 7 at attractive centres.", "barriers": "Missed. The cross-sections' own had a value for only 11, which missed by 0.02 eV on average, or as much as their size. Of the 16 classical barriers on the curves, 8 were under 0.1 eV, and the rest were 0.12 to 2.3 eV. So a high barrier or a small cross-section here doesn't show that the real capture is slow."}, "known_error": "A random sample, of 69 levels of 25 defects, was repeated in HSE06 in a cell about twice as large, at one k-point. In gaps over 2 eV the levels moved by 0.3% of the gap on average, the relaxation energies by 1.5% of their mean and the barriers by 5% of theirs. In narrower gaps those were 1.3%, 7% and 27%, the last mostly in a few cases. Cross-sections typically moved under twofold, but at worst by over 10⁵ (in Ge). By the later, fuller set of those repeats, about one in nine distances between the minima, and one in seven Huang–Rhys factors, moved by 10% or more. Searching 26 crossings in all coordinates changed their barriers by about 20% of their mean, and lowered 5 by over 0.1 eV. In a small cell, VASP's HSE06 repeated 172 sums of the two relaxation energies to 0.3% of their mean in the wider gaps, and to 0.5% in the narrower. In one more it ended in another electronic state, and was 55% higher. A barrier that rests on an extended curve is rough. Searching 47 defects again, with three times the random moves, found a state that was over 0.1 eV lower at 5 of their 154 stable charges (3%), all in oxides.", "definitions": "Q is the mass-weighted distance along the straight line from the higher charge's minimum (x = 0) to the lower's (x = 1). A charge's relaxation energy is its energy at the other's structure above its own minimum. Its phonon energy is from the cell's curvature along Q about that minimum, and its Huang–Rhys factor counts the phonons in its relaxation. A barrier on the curves is the least classical energy at which the two states meet, with the carrier at its band's edge. Tunnelling or a crossing off the line can make a real activation energy far lower, and a repulsive centre's field adds to it. Marcus's is (released − λ)²/4λ, for the mean relaxation energy λ, where the two are within twofold. A capture is inverted if it releases more than the final charge's relaxation energy. Light's energies are vertical ones, between the level and that band's edge. They're given where they lie in the gap and both charges keep the carrier on the defect, and don't show that it glows. A width is at half height, for a Gaussian. It takes one vibration along the line for all those in the cell, and so is narrower than they would give wherever soft and stiff ones both take part. A cross-section is for direct capture by many phonons alone, into one final structure, and is the coefficient over √(3kT/m), with the density-of-states mass. It leaves out capture through excited or hydrogen-like states, other vibrations, Auger capture and light, so a real one can be far larger. The carrier is taken to be in its band, though many oxides trap holes by themselves. A host's atom between the sites, with an empty site beside it, has sometimes just swung aside by about 1 Å, with its bonds whole. A small v is a vacancy.", "notes_with_values_in_HSE06_unless_they_name_another_method": ["Some of these results are doubtful; see the notes after them."], "band_gap_eV": {"HSE06": 5.59, "DD-r²SCAN": 6.65, "HISS": 6.62, "r²SCAN": 4.91}, "level_above_valence_band_eV": {"HSE06": 5.2, "DD-r²SCAN": 5.69, "HISS": 5.62, "r²SCAN": 4.66}, "distance_between_the_minima_u½Å": {"HSE06": 6.63, "DD-r²SCAN": 6.62, "HISS": 6.68, "r²SCAN": 6.52}, "longest_move_of_an_atom_Å": {"HSE06": 1.37, "DD-r²SCAN": 1.37, "HISS": 1.37, "r²SCAN": 1.36}, "part_of_each_relaxation_energy_from_ions_beyond_the_cell_eV": 0.2, "states": [{"charge": -2, "net_spin_μB": 1, "structure_in_HSE06": "One C lies between the sites, with 2 N at 1.53 Å and 2 Al at 2.13 Å. A 4-fold site of Al is empty, 1.06 Å from the C. Of the host's other atoms, these have drawn together: N–Al from 3.08 to 2.16 Å.", "relaxation_energy_eV": {"HSE06": 1.35, "DD-r²SCAN": 1.33, "HISS": 1.38, "r²SCAN": 1.24}, "phonon_energy_meV": {"HSE06": 71, "DD-r²SCAN": 69, "HISS": 74, "r²SCAN": 66}, "Huang_Rhys_factor": {"HSE06": 18.0, "DD-r²SCAN": 18.0, "HISS": 18.0, "r²SCAN": 18.0}}, {"charge": -3, "net_spin_μB": 0, "structure_in_HSE06": "One C lies 0.76 Å from a 4-fold site of N, with 1 N at 1.30 Å and 3 Al at 1.89 to 2.11 Å. A 4-fold site of Al is empty, 1.73 Å from the C. Of the host's other atoms, these have drawn together: N–Al from 3.08 to 2.17 Å. Of the host's other atoms, these have drawn apart: Al–N from 1.89 to 2.73 Å.", "relaxation_energy_eV": {"HSE06": 1.82, "DD-r²SCAN": 2.07, "HISS": 2.15, "r²SCAN": 1.78}, "phonon_energy_meV": {"HSE06": 49, "DD-r²SCAN": 50, "HISS": 50, "r²SCAN": 49}, "Huang_Rhys_factor": {"HSE06": 35.0, "DD-r²SCAN": 40.0, "HISS": 41.0, "r²SCAN": 34.0}}], "electron_capture": {"reaction": "C_Al(-2) + e⁻ → C_Al(-3)", "centre": "repulsive", "energy_released_eV": {"HSE06": 0.4, "DD-r²SCAN": 0.95, "HISS": 0.99, "r²SCAN": 0.25}, "Marcus's_barrier_eV": {"HSE06": 0.22, "DD-r²SCAN": 0.08, "HISS": 0.08, "r²SCAN": 0.26}, "absorbed_light_that_frees_the_carrier_eV": {"HSE06": 1.75, "DD-r²SCAN": 2.28, "HISS": 2.38, "r²SCAN": 1.49}, "direct_multiphonon_cross_section_at_300_K_cm²": {"HSE06": "under 1e-24", "DD-r²SCAN": "under 1e-24", "HISS": "under 1e-24", "r²SCAN": "under 1e-24"}, "in_HSE06": {"coupling_eV_per_u½Å": 0.0065, "coupling_taken_at": "C_Al(-3)", "Sommerfeld_factor_at_300_K": 0.00012}}, "hole_capture": {"reaction": "C_Al(-3) + h⁺ → C_Al(-2)", "centre": "attractive", "energy_released_eV": {"HSE06": 5.2, "DD-r²SCAN": 5.69, "HISS": 5.62, "r²SCAN": 4.66}, "barrier_on_the_curves_eV": {"HSE06": "over 2.5", "DD-r²SCAN": "over 2.5", "HISS": "over 2.5", "r²SCAN": "over 2.5"}, "Marcus's_barrier_eV": {"HSE06": 2.05, "DD-r²SCAN": 2.35, "HISS": 2.11, "r²SCAN": 1.64}, "emitted_light_eV": {"HSE06": 3.84, "DD-r²SCAN": 4.37, "HISS": 4.24, "r²SCAN": 3.41}, "its_width_at_0_K_eV": {"HSE06": 0.43, "DD-r²SCAN": 0.44, "HISS": 0.44, "r²SCAN": 0.43}, "doubts_on_the_cross_section": "In HSE06 the capture releases over three times its relaxation energy, where one vibration gives far too little, and other routes usually take over. An attractive centre often captures much faster through its hydrogen-like states.", "direct_multiphonon_cross_section_at_300_K_cm²": {"HSE06": "under 1e-24", "DD-r²SCAN": "under 1e-24", "HISS": "under 1e-24", "r²SCAN": "under 1e-24"}, "in_HSE06": {"coupling_eV_per_u½Å": 0.013, "coupling_taken_at": "C_Al(-2)", "Sommerfeld_factor_at_300_K": 47.0}}, "agreement_between_methods": {"the_level_lies": {"in the gap's upper half": "HSE06, DD-r²SCAN, HISS and r²SCAN"}, "the_lower_barrier_on_the_curves_is": {"the electron's": "HSE06, DD-r²SCAN, HISS and r²SCAN"}, "the_electron's_capture_is": {"not inverted": "HSE06, DD-r²SCAN, HISS and r²SCAN"}, "the_hole's_capture_is": {"inverted": "HSE06, DD-r²SCAN, HISS and r²SCAN"}, "range_of_λ_among_the_hybrids_as_percent_of_its_mean": 11}, "atoms_in_HSE06": {"orbital_that_takes_the_carrier": "By Löwdin's projections at x = 0.5 and one k-point, which can make like atoms differ, it has 50% on C1 (mostly p), 14% on N1 (mostly p) and 6% on Al4 (mostly p), and 2% on the half of the atoms that is furthest from the defect.", "bonds_and_near_distances_that_change_most_Å_from_-2_to_-3": ["N2–C1 1.527 → 3.177", "Al2–C1 2.134 → 3.348", "Al3–C1 3.154 → 2.115", "Al4–C1 2.979 → 2.111", "Al1–N1 1.920 → 2.729", "Al1–C1 2.132 → 1.890"], "columns": "atom | place at x = 0, in Å from the defect's middle | move to x = 1, in Å | moments at x = 0 and 1, in μB | Bader charges likewise", "nearest_atoms": ["C1 | 0.00 -0.53 0.00 | 1.36 0.01 0.14 | 0.57 0.00 | -0.14 -0.63", "N1 | 1.36 -0.36 -0.67 | 0.36 0.42 -0.29 | 0.08 0.00 | -2.00 -1.84", "N2 | -1.36 -0.36 -0.66 | -0.35 -0.12 0.03 | 0.08 0.00 | -2.00 -2.41", "N3 | 0.00 2.52 -0.64 | 0.01 0.03 0.02 | 0.00 0.00 | -2.41 -2.41", "Al1 | 1.39 -2.14 0.05 | 0.01 -0.27 0.11 | 0.03 0.00 | 2.48 2.44", "Al2 | -1.40 -2.14 0.05 | -0.17 -0.01 -0.05 | 0.03 0.00 | 2.48 2.48", "Al3 | 2.97 0.54 -0.01 | 0.14 0.13 0.10 | 0.02 0.00 | 2.48 2.49", "Al4 | 1.53 -0.39 2.55 | 0.04 0.02 -0.31 | 0.01 0.00 | 2.49 2.49", "N4 | 3.07 0.51 1.89 | 0.16 0.10 0.10 | 0.00 0.00 | -2.49 -2.50"]}, "curves_in_HSE06": {"columns": "x | Q in u½Å | the cell's energy in eV above its own minimum, of C_Al(-2) | of C_Al(-3). Brackets mark a point that the curve leaves out, as one charge's electrons are changing their state there or before it, and a dash one that wasn't obtained.", "points": ["-0.25 | -1.63 | 2.663 | 4.576", "-0.20 | -1.30 | 1.449 | 3.317", "-0.14 | -0.93 | 0.621 | 2.423", "-0.11 | -0.72 | 0.334 | 2.095", "0.00 | 0.00 | 0.000 | 1.620", "0.10 | 0.66 | 0.143 | 1.637", "0.20 | 1.33 | 0.405 | 1.760", "0.30 | 1.99 | 0.640 | 1.828", "0.40 | 2.65 | 0.799 | 1.772", "0.50 | 3.32 | 0.869 | 1.554", "0.60 | 3.98 | 0.862 | 1.199", "0.70 | 4.64 | 0.829 | 0.788", "0.80 | 5.30 | 0.827 | 0.404", "0.90 | 5.97 | 0.914 | 0.115", "1.00 | 6.63 | 1.155 | 0.000", "1.11 | 7.39 | 1.705 | 0.185", "1.20 | 7.97 | 2.381 | 0.619", "1.30 | 8.60 | 3.389 | 1.409", "1.40 | 9.26 | 4.756 | 2.599"]}, "host_crystal": {"primitive_cell_Å": ["3.1071 0.0000 0.0000", "-1.5536 2.6908 0.0000", "0.0000 0.0000 4.9789"], "supercell_matrix": [[-4, 0, 0], [1, -2, 2], [2, 5, 0]], "nearest_image_Å": 12.4, "means_over_directions_in_r²SCAN": {"optical_permittivity": 4.24, "static_permittivity": 8.23, "mean_longitudinal_optical_phonon_meV": 113}, "masses_of_one_band_and_valley_in_HSE06": {"electron": {"density_of_states": 0.3, "harmonic_mean": 0.3}, "hole": {"density_of_states": 1.6, "harmonic_mean": 0.64}}}, "notes_on_the_results": {"notes_with_values_in_HSE06_unless_they_name_another_method": ["In C_Al(-2), C has left its site.", "C_Al(-2) is never the lowest charge (a negative U), by at least 0.18 eV: -1 and -3 are equal at 4.99 eV from the valence band's edge.", "This C_Al(-3) lies 0.39 eV above the lowest that was found at that charge, and so is metastable. The level between the two charges' lowest states is at 4.81 eV from the valence band's edge.", "In HSE06, DD-r²SCAN, HISS and r²SCAN a curve has a hump between the minima, so the straight line is a poor path, and its barriers, phonon energies and cross-sections may be far off."]}, "run_times": ["HSE06 relaxation and search for lower electronic states in our DFT code, 4 runs (160 atoms): 17 to 21 s each on one H100.", "HSE06 in our DFT code: both charges' relaxations, the points of both curves, and the searches for lower electronic states (160 atoms): 144 s on one H100.", "HSE06 relaxation of the perfect supercell, and band edges in the primitive cell, in our DFT code (160 atoms): 16 s on one H200.", "HSE06 electron–phonon couplings with the band edges in our DFT code (160 atoms): 90 s on one H100.", "DD-r²SCAN in our DFT code: both charges' relaxations, the points of both curves, and the searches for lower electronic states (160 atoms): 243 s on one H100.", "DD-r²SCAN relaxation of the perfect supercell, and band edges in the primitive cell, in our DFT code (160 atoms): 17 s on one H200.", "HISS in our DFT code: both charges' relaxations, the points of both curves, and the searches for lower electronic states (160 atoms): 247 s on one H100.", "HISS relaxation of the perfect supercell, and band edges in the primitive cell, in our DFT code (160 atoms): 34 s on one H200.", "r²SCAN in our DFT code: both charges' relaxations, the points of both curves, and the searches for lower electronic states (160 atoms): 688 s on 32 vCPUs (AMD EPYC 9755).", "r²SCAN relaxation of the perfect supercell, and band edges in the primitive cell, in our DFT code (160 atoms): 12 s on one H200."]}